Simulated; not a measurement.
{"formula": "Y10Sn3Sb3", "space_group": "P-62m", "property": "Mössbauer parameters", "of": {"nucleus": "119Sn"}, "method": {"name": "r²SCAN", "program": "dft", "known_error": "In our tests its isomer shifts missed 27 measured ones by 0.12 mm/s on average, and its splittings were typically a quarter off, and too large for tin(II)."}, "notes": ["The parameters are for atoms at rest. Velocities are for the γ ray of 23.87 keV. The splitting has the sign of eQVzz, for the excited level's tabulated quadrupole moment Q of −132 mb (Stone, IAEA, INDC(NDS)-0833, 2021).", "The isomer shift is against CaSnO₃ or SnO₂, from the density at the nucleus by a straight line that is fitted to the measured shifts of 27 sites. How well it ranks similar crystals hasn't been tested.", "Spin–orbit coupling is left out, which can move the gradients at and beside Sn and Sb. In our tests it moved some heavy elements' by next to nothing, and Bi's in Bi₂Se₃ by over half."], "caution": "The crystal's structure or ground state is in some doubt; see the notes after the results.", "values": {"sites": {"Sn": {"isomer_shift_mm_per_s": 1.78, "quadrupole_splitting_mm_per_s": -0.82, "Vzz_1e21_V_per_m2": 9.87, "asymmetry": 0.09, "Vzz_axis": "along c"}}}, "structure": {"cell": {"a": 8.96, "c": 6.474}, "sites": [["Y", "3f", 0.2431, 0, 0], ["Y", "3g", 0.7559, 0, 0.5], ["Y", "4h", "1/3", "2/3", 0.2505], ["Sn", "3f", 0.6088, 0, 0], ["Sb", "3g", 0.3898, 0, 0.5]], "relaxed_in": "r²SCAN", "starting_structure": "a calculated one from the Alexandria database"}, "ground_state": {"method": "r²SCAN", "program": "dft", "energy_above_hull_meV_per_atom": 0, "magnetic_order": "none", "kind_of_order_is_decided_in_this_method": false}, "notes_on_the_results": {"notes": ["By Löwdin's projections, Sn's valence shell holds 1.35 s and 3.34 p electrons, of which the p orbital along the axis of Vzz holds 1.06 electrons, and the two across it 1.14 each on average. These counts move charge from anions to cations, so they compare only between sites with like neighbours, and to about 0.03 electron. In our tests an imbalance of under 0.2 electron followed the gradient poorly. In a few test crystals an s electron was worth about +3.6 mm/s of shift, and a p electron −0.4.", "The remaining notes are on the crystal's structure and ground state.", "The magnetic order is undecided, since the lowest states are too close to rank with confidence."]}, "run_times": {"this_property": ["r²SCAN single point with electric field gradients, 2 runs (16 atoms): 19 s (288 k-points) and 25 s (490 k-points) on 16 vCPUs (AMD EPYC).", "r²SCAN single point (16 atoms, 288 k-points): 26 s on 16 vCPUs (AMD EPYC).", "Together these used 19 vCPU-minutes."]}}